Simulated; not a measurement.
{"formula": "C10H11N3O2S", "space_group": "Cc", "property": "electric field gradients and quadrupole couplings", "method": {"name": "r²SCAN+rVV10", "program": "dft", "known_error": "In our tests on 74 crystals, 83 quadrupole couplings of various elements lay typically 10% from the measured ones, and within 25% four times in five, though small ones can be far off."}, "notes": ["The gradients are for atoms at rest. Vzz is the tensor's principal value of largest size. A coupling is the size of eQVzz/h, for the isotope's tabulated quadrupole moment Q (Stone, IAEA, INDC(NDS)-0833, 2021). A site's number counts its element's sites in the structure's order.", "Our tests had no ²H, and no ¹⁴N in a molecule. Where water or a CH₃, NH₃ or NH₄ group turns, a measured coupling is an average, and can be far smaller.", "The remaining notes are on the crystal's structure and ground state.", "In a crystal of molecules, the gap in r²SCAN+rVV10 was typically 35 to 45% narrower than by G₀W₀ in our tests."], "structure": {"cell": {"a": 14.913, "b": 7.372, "c": 9.557, "beta": 97.43}, "sites": [["C", "4a", 0, 0.0065, 0], ["C", "4a", 0.0083, 0.1266, 0.384], ["C", "4a", 0.0382, 0.4675, 0.8196], ["C", "4a", 0.2324, 0.1545, 0.1071], ["C", "4a", 0.2649, 0.0112, 0.0335], ["C", "4a", 0.2713, 0.3249, 0.1005], ["C", "4a", 0.3364, 0.0373, 0.9558], ["C", "4a", 0.3419, 0.3532, 0.0206], ["C", "4a", 0.3762, 0.2077, 0.9481], ["C", "4a", 0.4644, 0.0998, 0.7613], ["H", "4a", 0.0273, 0.0524, 0.6015], ["H", "4a", 0.0389, 0.1277, 0.9827], ["H", "4a", 0.069, 0.4312, 0.6188], ["H", "4a", 0.1289, 0.1426, 0.7824], ["H", "4a", 0.19, 0.3151, 0.8418], ["H", "4a", 0.1779, 0.1352, 0.17], ["H", "4a", 0.2357, 0.1229, 0.5394], ["H", "4a", 0.247, 0.4392, 0.1564], ["H", "4a", 0.3617, 0.0778, 0.4028], ["H", "4a", 0.4022, 0.026, 0.7266], ["H", "4a", 0.4843, 0.1686, 0.6694], ["O", "4a", 0.0577, 0.438, 0.9471], ["O", "4a", 0.07, 0.1149, 0.3107], ["N", "4a", 0.0784, 0.3834, 0.7199], ["N", "4a", 0.1525, 0.2654, 0.7535], ["N", "4a", 0.447, 0.2345, 0.8652], ["S", "4a", 0.3843, 0.4274, 0.5055]], "relaxed_in": "r²SCAN+rVV10", "starting_structure": "a measured one from the Crystallography Open Database"}, "values": {"sites": {"C1": {"Vzz_1e21_V_per_m2": 2.39, "asymmetry": 0.57}, "C2": {"Vzz_1e21_V_per_m2": 3.36, "asymmetry": 0.62}, "C3": {"Vzz_1e21_V_per_m2": 3.57, "asymmetry": 0.34}, "C4": {"Vzz_1e21_V_per_m2": 3.04, "asymmetry": 0.1}, "C5": {"Vzz_1e21_V_per_m2": 3.08, "asymmetry": 0.1}, "C6": {"Vzz_1e21_V_per_m2": 2.74, "asymmetry": 0.3}, "C7": {"Vzz_1e21_V_per_m2": 2.31, "asymmetry": 0.39}, "C8": {"Vzz_1e21_V_per_m2": -2.03, "asymmetry": 0.24}, "C9": {"Vzz_1e21_V_per_m2": -2.6, "asymmetry": 0.28}, "C10": {"Vzz_1e21_V_per_m2": 3.17, "asymmetry": 0.48}, "H1": {"Vzz_1e21_V_per_m2": 2.73, "asymmetry": 0.03, "isotope": "2H", "quadrupole_coupling_size_MHz": 0.188, "highest_NQR_line_MHz": 0.143}, "H2": {"Vzz_1e21_V_per_m2": 2.63, "asymmetry": 0.04, "isotope": "2H", "quadrupole_coupling_size_MHz": 0.182, "highest_NQR_line_MHz": 0.138}, "H3": {"Vzz_1e21_V_per_m2": 3.03, "asymmetry": 0.23, "isotope": "2H", "quadrupole_coupling_size_MHz": 0.209, "highest_NQR_line_MHz": 0.169}, "H4": {"Vzz_1e21_V_per_m2": 3.23, "asymmetry": 0.18, "isotope": "2H", "quadrupole_coupling_size_MHz": 0.223, "highest_NQR_line_MHz": 0.177}, "H5": {"Vzz_1e21_V_per_m2": 3.48, "asymmetry": 0.19, "isotope": "2H", "quadrupole_coupling_size_MHz": 0.24, "highest_NQR_line_MHz": 0.192}, "H6": {"Vzz_1e21_V_per_m2": 2.81, "asymmetry": 0.06, "isotope": "2H", "quadrupole_coupling_size_MHz": 0.194, "highest_NQR_line_MHz": 0.149}, "H7": {"Vzz_1e21_V_per_m2": 2.84, "asymmetry": 0.06, "isotope": "2H", "quadrupole_coupling_size_MHz": 0.196, "highest_NQR_line_MHz": 0.15}, "H8": {"Vzz_1e21_V_per_m2": 2.85, "asymmetry": 0.07, "isotope": "2H", "quadrupole_coupling_size_MHz": 0.197, "highest_NQR_line_MHz": 0.151}, "H9": {"Vzz_1e21_V_per_m2": 2.9, "asymmetry": 0.08, "isotope": "2H", "quadrupole_coupling_size_MHz": 0.2, "highest_NQR_line_MHz": 0.154}, "H10": {"Vzz_1e21_V_per_m2": 2.69, "asymmetry": 0.07, "isotope": "2H", "quadrupole_coupling_size_MHz": 0.186, "highest_NQR_line_MHz": 0.143}, "H11": {"Vzz_1e21_V_per_m2": 2.72, "asymmetry": 0.09, "isotope": "2H", "quadrupole_coupling_size_MHz": 0.188, "highest_NQR_line_MHz": 0.145}, "O1": {"Vzz_1e21_V_per_m2": -14.2, "asymmetry": 0.36, "isotope": "17O", "quadrupole_coupling_size_MHz": 8.81, "highest_NQR_line_MHz": 2.58}, "O2": {"Vzz_1e21_V_per_m2": -15.1, "asymmetry": 0.18, "isotope": "17O", "quadrupole_coupling_size_MHz": 9.32, "highest_NQR_line_MHz": 2.78}, "N1": {"Vzz_1e21_V_per_m2": -9.15, "asymmetry": 0.71, "Vzz_axis": "at 84° to the line to its nearest atom, an H", "isotope": "14N", "quadrupole_coupling_size_MHz": 4.52, "highest_NQR_line_MHz": 4.2}, "N2": {"Vzz_1e21_V_per_m2": -11.9, "asymmetry": 0.8, "Vzz_axis": "at 63° to the line to its nearest atom, an H", "isotope": "14N", "quadrupole_coupling_size_MHz": 5.87, "highest_NQR_line_MHz": 5.57}, "N3": {"Vzz_1e21_V_per_m2": -8.38, "asymmetry": 0.11, "Vzz_axis": "at 88° to its shortest bond (to C)", "isotope": "14N", "quadrupole_coupling_size_MHz": 4.14, "highest_NQR_line_MHz": 3.22}, "S": {"Vzz_1e21_V_per_m2": -25.2, "asymmetry": 0.64, "isotope": "33S", "quadrupole_coupling_size_MHz": 42.2, "highest_NQR_line_MHz": 22.5}}}, "ground_state": {"method": "r²SCAN+rVV10", "program": "dft", "energy_above_hull_meV_per_atom": 223, "magnetic_order": "none"}, "notes_on_the_results": {"notes": ["By Löwdin's projections, N1's p orbital along the axis of Vzz holds 1.62 electrons, and the two across it 1.18 each on average; N2's p orbital along the axis of Vzz holds 1.79 electrons, and the two across it 1.17 each on average; N3's p orbital along the axis of Vzz holds 1.56 electrons, and the two across it 1.18 each on average. These counts move charge from anions to cations, so they compare only between sites with like neighbours, and to about 0.03 electron. In our tests such counts followed large changes of a gradient, but not always those of about 10%.", "The remaining notes are on the crystal's structure and ground state.", "Its volume ends 6% smaller than in the measured structure from which it began. The calculation leaves out thermal and zero-point expansion."]}, "run_times": {"this_property": ["r²SCAN+rVV10 single point with electric field gradients (54 atoms, 72 k-points): 25 s on 16 vCPUs (AMD EPYC).", "r²SCAN+rVV10 single point (54 atoms, 72 k-points): 30 s on 16 vCPUs (AMD EPYC).", "Together these used 15 vCPU-minutes."]}}